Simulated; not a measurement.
{"formula": "BaCuAgSb2", "space_group": "P4/nmm", "property": "surface energy and work function", "of": {"face": "(0 0 1)", "termination": "half a plane of Ag, with Sb at 1.58 Å beneath it as cut"}, "method": {"name": "r²SCAN+rVV10 on a slab", "program": "dft", "known_error": "In our r²SCAN tests, work functions were 0.2 eV too low on average and up to 0.7 (37 faces of 16 crystals), and five elements' mean surface energies within 21% of measurement; compounds' are untested."}, "notes": ["The surface stress is rough: in our test on one face of a metal, it went from 0.8 to 1.9 N/m with the mesh and the thickness.", "The cut leaves half of one plane on each side, and a face that ends in a whole plane can have very different values.", "The cut breaks 17.7 Ag–Sb (2.85 Å), 17.7 Ba–Ag (3.62 Å) and 8.8 Ag–Ag (3.36 Å) bonds per nm², for the two new faces together.", "The slab is bare and stoichiometric. A learned potential (PET-OMat) chose its cut and starting positions, from which r²SCAN+rVV10 relaxed it. A reconstruction may have been missed, and no other thickness was tried.", "The values leave out spin–orbit coupling."], "structure": {"origin_choice": 2, "cell": {"a": 4.756, "c": 10.965}, "sites": [["Ba", "2c", 0.25, 0.25, 0.2494], ["Cu", "2c", 0.25, 0.25, 0.6181], ["Ag", "2a", 0.75, 0.25, 0], ["Sb", "2b", 0.75, 0.25, 0.5], ["Sb", "2c", 0.25, 0.25, 0.8561]], "relaxed_in": "r²SCAN+rVV10", "starting_structure": "a calculated one from the Open Quantum Materials Database", "slab": {"atoms": 20, "thickness_A": 11.0, "surface_cell": {"a": 6.73, "b": 6.73, "gamma": 90.0}}}, "values": {"surface_energy_J_per_m2": 1.03, "work_function_eV": 4.5, "tensile_surface_stress_averaged_over_directions_N_per_m": 0.1, "outer_atoms_move_out_from_slab_middle_A": {"Ag": -0.46}}, "ground_state": {"method": "r²SCAN+rVV10", "program": "dft", "energy_above_hull_meV_per_atom": 0, "magnetic_order": "none"}, "notes_on_the_results": {"notes": ["Another cut of this face gives 0.84 J/m², as the mean of its two sides."]}, "run_times": {"this_property": ["The learned potential PET-OMat, first guess at the structure, which DFT may not use (10 atoms): 12 s on 4 vCPUs (Intel Xeon).", "The learned potential PET-OMat, screening and relaxations of candidate slabs, 3 runs (at most 112 atoms): from 23 s (1 face) to 4.1 min (13 faces) on 16 vCPUs (AMD EPYC), summing to 4.9 min.", "r²SCAN+rVV10 relaxation in a fixed cell, 4 runs (cell with vacuum, 5 steps): from 19 s (10 atoms, 64 k-points) to 2.1 min (40 atoms, 18 k-points) on 16 vCPUs, summing to 3.7 min.", "r²SCAN+rVV10 single point, 7 runs: from 13 s (10 atoms, 864 k-points) to 56 s (40 atoms, 45 k-points, cell with vacuum) on 16 vCPUs, summing to 4.7 min.", "r²SCAN+rVV10 single point (10 atoms, 144 k-points, cell with vacuum): 34 s on 4 vCPUs (AMD EPYC).", "Together these used 3.6 vCPU-hours.", "These runs were for 4 cuts of its faces together."]}}